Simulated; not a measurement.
{"formula": "Fr3KF4", "space_group": "Cmmm", "property": "refractive index and optical absorption", "method": {"name": "r²SCAN with spin–orbit coupling, by independent particles, with the shift that would give HSE06's gap without the coupling, and without excitons, local fields or phonons", "program": "dft", "known_error": "In our tests it missed 15 measured gaps of compounds of Tl, Pb or Bi by 0.4 eV on average, mostly too low, and eight refractive indices were 4% too high."}, "notes": ["Each transition is smeared by 0.1 eV, which limits how well an onset is placed.", "The onsets rest on HSE06's gap, which is too narrow in such halides, and leave out excitons, which lower a real edge and so take back part of that error. In our tests on five, that gap lay from 1.5 eV under the measured edge of absorption to 0.3 above it.", "The remaining notes are on the crystal's structure and ground state.", "Nearly all the compounds of Fr from which the hull is built are copies of like elements' compounds, so a missing competing phase is likelier than usual.", "The gap of a halide in r²SCAN is typically 25 to 35% too narrow, by our tests.", "With spin–orbit coupling a gap in r²SCAN is usually too narrow, so it needn't be nearer the real one than the gap without."], "values": {"refractive_index_at_long_wavelengths": 1.56, "electronic_permittivity": 2.44, "refractive_index_at_589_nm": 1.58, "refractive_index_at_589_nm_by_polarisation": {"along a": 1.57, "along b": 1.58, "along c": 1.58}, "birefringence_at_long_wavelengths": 0.004, "birefringence_at_589_nm": 0.004, "abbe_number": 65, "onset_of_direct_absorption_at_1_per_μm_eV": 6.31, "onset_above_band_gap_eV": 0.39, "onset_of_direct_absorption_at_10_per_μm_eV": 7.62, "direct_absorption_at_589_nm_per_μm": 0, "efficiency_of_an_ideal_solar_cell_0.5_μm_thick_by_direct_absorption_percent": 0.0}, "structure": {"cell": {"a": 8.47, "b": 11.947, "c": 4.231}, "sites": [["Fr", "2a", 0, 0, 0], ["Fr", "4f", 0.25, 0.25, 0.5], ["K", "2b", 0.5, 0, 0], ["F", "4h", 0.2705, 0, 0.5], ["F", "4i", 0, 0.2665, 0]], "relaxed_in": "r²SCAN", "starting_structure": "a guess, made by putting other elements into another crystal's structure, with its cell estimated from like compounds, by learned potentials and a fit to DFT's volumes"}, "ground_state": {"method": "r²SCAN", "program": "dft", "energy_above_hull_meV_per_atom": 36, "magnetic_order": "none"}, "notes_on_the_results": {"notes": ["Every transition is moved up by 1.05 eV, which without the coupling would make the least direct gap 6.29 eV, as in HSE06. The coupling narrows r²SCAN's least direct gap by 0.21 eV, to 5.03 eV, which the shift makes 6.08 eV. It narrows r²SCAN's band gap by 0.22 eV, and the same change turns the 6.15 eV in HSE06 into 5.93 eV.", "Some polarisation reaches 1 per μm at 6.22 eV, and at 6.41 eV all of them do, a spread of 0.19 eV. By axis, it is first reached at 6.37 eV along a, 6.22 eV along b and 6.41 eV along c.", "Up to 13 eV, the mean ε₂, smoothed by 0.1 eV, has a peak of 3.7 at 11.7 eV.", "Without the coupling, by the same functional and shift, absorption would reach 1 per μm at 6.64 eV, which is 0.49 eV above its band gap of 6.15 eV; the spread between polarisations would be 0.21 eV; the index at 589 nm would be 1.57; the Abbe number would be 69.9; a film's efficiency would be 0.0%."]}, "run_times": {"this_property": ["r²SCAN single point (8 atoms, 54 k-points): 13 s on 4 vCPUs (Intel Xeon).", "HSE06 single point with band energies (8 atoms, 45 k-points, bands at 5 k-points): 22 s on 16 vCPUs (Intel Xeon).", "r²SCAN+SOC single point with band energies (8 atoms, 54 k-points, with a search for the band edges over many further k-points): 4.8 min on 16 vCPUs (Intel Xeon).", "r²SCAN+SOC single point with independent-particle optics (8 atoms, 54 k-points, 3,456-point k-mesh for the optics, 78 empty bands): 68 min on 16 vCPUs (Intel Xeon).", "r²SCAN single point with independent-particle optics (8 atoms, 54 k-points, 3,456-point k-mesh for the optics, 39 empty bands): 3.5 min on 16 vCPUs (Intel Xeon).", "r²SCAN single point with independent-particle optics (8 atoms, 80 k-points, 39 empty bands, k·p interpolation between the k-points): 5.0 min on 4 vCPUs (Intel Xeon).", "Together these used 21 vCPU-hours."]}}